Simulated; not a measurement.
{"formula": "SrCa2MgBr8", "space_group": "P2/m", "property": "effective masses", "method": {"name": "r²SCAN+rVV10 without spin–orbit coupling or phonons, as the bare bands' conductivity masses, averaged over each edge's carriers at 300 K", "program": "The DFT code and BoltzTraP2 26.3.1", "known_error": "We have no test on bands as narrow as its holes', whose masses depend strongly on the functional, and whose real carriers often hop as small polarons, while in our tests the electrons' masses of 12 semiconductors were 8% off HSE06's."}, "notes": ["A carrier's mass is the harmonic mean over directions.", "The distance to the next band is the least at one k-point, among the states within 0.1 eV of the edge.", "The remaining notes are on the crystal's structure and ground state.", "The gap of a halide in r²SCAN+rVV10 is typically 25 to 35% too narrow, by our tests."], "values": {"electron_mass_mₑ": 0.47, "electron_masses_by_direction_mₑ": {"along [101]": 0.61, "across that direction": 0.42}, "electron_density_of_states_mass_mₑ": 0.45, "effective_density_of_conduction_states_at_300_K_per_cm3": 7.6e+18, "conduction_bottom_at": "Γ", "distance_to_the_next_conduction_band_eV": 0.43, "hole_mass_mₑ": 3.4, "hole_masses_by_direction_mₑ": {"at 10° from [101]": 1.8, "at 13° from [10−1]": 5.3, "along b": 7.8}, "hole_density_of_states_mass_mₑ": 3.7, "effective_density_of_valence_states_at_300_K_per_cm3": 1.8e+20, "valence_top_at": "Γ", "distance_to_the_next_valence_band_eV": 0.0}, "structure": {"cell": {"a": 6.467, "b": 8.592, "c": 6.826, "beta": 90.46}, "sites": [["Sr", "1a", 0, 0, 0], ["Ca", "2l", 0.5, 0.2611, 0.5], ["Mg", "1b", 0, 0.5, 0], ["Br", "2m", 0.2638, 0, 0.6415], ["Br", "2n", 0.2448, 0.5, 0.6708], ["Br", "4o", 0.2391, 0.2773, 0.1539]], "relaxed_in": "r²SCAN+rVV10", "starting_structure": "a calculated one from the Alexandria database"}, "ground_state": {"method": "r²SCAN+rVV10", "program": "dft", "energy_above_hull_meV_per_atom": 40, "magnetic_order": "none"}, "run_times": {"this_property": ["r²SCAN+rVV10 single point with band energies, 5 runs (12 atoms, 36 k-points): from 12 s (bands at 155 k-points) to 34 s (bands at 320 k-points) on 16 vCPUs (Intel Xeon), summing to 1.9 min.", "BoltzTraP2, band interpolation and Boltzmann transport (12 atoms, 7 bands, 455 irreducible k-points): 5 s on 4 vCPUs (AMD EPYC).", "Together these used 30 vCPU-minutes."]}}